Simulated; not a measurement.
{"formula": "AlN", "space_group": "P6_3mc", "property": "band gap", "method": {"name": "HSE06, without phonons or spin–orbit coupling, but for the values that name the coupling", "program": "dft"}, "caution": "The crystal's structure or ground state is in some doubt; see the notes after the results.", "values": {"band_gap_eV": 5.6, "gap_type": "direct", "valence_top_at": "Γ", "conduction_bottom_at": "Γ", "least_direct_gap_eV": 5.6, "band_gap_with_spin_orbit_eV": 5.6}, "measured": ["The measured band gap is 6.09 eV, at 10 K, by cathodoluminescence, on a homoepitaxial film, taken here to be of the form with space group P6_3mc (van Deurzen et al., arXiv:2305.10542, 2023).", "A measured gap includes the effects of vibrations and of spin–orbit coupling, which usually narrow it, and an optical one is lower again by the exciton's binding. Where the gap is indirect, a value that isn't said to be direct or indirect may be the lowest direct gap.", "Measured: band gap 6.2 eV (adamantine, 300 K).", "Measured: band gap 6.2 eV (2H, 300 K).", "Measured: band gap 5.9 eV (hexagonal, 293 K).", "Measured: band gap 6.2 eV (wurtzite, 298 K)."], "structure": {"cell": {"a": 3.107, "c": 4.978}, "sites": [["Al", "2b", "1/3", "2/3", 0], ["N", "2b", "1/3", "2/3", 0.3816]], "relaxed_in": "r²SCAN", "starting_structure": "a measured one from the Crystallography Open Database"}, "ground_state": {"method": "r²SCAN", "program": "dft", "energy_above_hull_meV_per_atom": 0, "band_gap_eV": 4.88, "magnetic_order": "none"}, "notes_on_the_results": {"notes": ["Spin–orbit coupling doesn't change the gap in r²SCAN on this structure, and so is taken not to change HSE06's.", "The remaining notes are on the crystal's structure and ground state.", "Only estimates put some other structures of this formula higher, so one may still be lower. They rest partly on a stored DFT result in the DFT code's r²SCAN, and partly on structures that a learned potential relaxed, and DFT didn't."], "on_the_method": {"known_error": "In our tests on crystals other than halides to which it gave 4 to 6 eV, HSE06 missed 14 measured band gaps by 0.4 eV on average, nearly always too narrow, and 28 edges of absorption by as much, either way."}}, "run_times": {"this_property": ["HSE06 single point (4 atoms, 144 k-points): 6 s on 16 vCPUs (Intel Xeon).", "r²SCAN+SOC single point with band energies (4 atoms, 320 k-points, with a search for the band edges): 10 s on 4 vCPUs (Intel Xeon).", "Together these used 2.3 vCPU-minutes.", "Of these, the runs added for a study of the band edges with spin–orbit coupling used 40 vCPU-seconds."]}}